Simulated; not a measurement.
{"formula": "ThSi2", "space_group": "P6/mmm", "property": "relaxed structure and ground state", "method": {"name": "PBEsol", "program": "VASP 6.6.1", "in_general": "The crystal is relaxed with density functional theory in VASP, a plane-wave PAW code, using PBEsol, a GGA functional, with spin. DFT starts from a learned potential's guess (PET-MAD or PET-OMat) where that lies near the starting structure, and from the starting structure too where the guess goes far. A few collinear magnetic orders are tried wherever a moment survives, and the relaxation keeps the starting symmetry unless such an order lowers it. All this is at 0 K, for perfectly ordered crystals, without zero-point energy, spin–orbit coupling, a Hubbard U or long-range dispersion forces. VASP gives the energies, forces and stresses, and our own optimiser moves the atoms and the cell, with the stress corrected for the finite cutoff.", "caveats": ["Real samples usually lack some of their Si. This is the ideal structure, with none missing."]}, "notes": ["Thorium has no stable isotope, so this crystal is radioactive."], "values": {"volume_Å3_per_atom": 19.94, "density_g_per_cm3": 8.0, "formation_energy_eV_per_atom": -0.684, "band_gap_eV": 0.0, "magnetic_order": "none"}, "structure": {"cell": {"a": 4.095, "c": 4.119}, "sites": [["Th", "1a", 0, 0, 0], ["Si", "2d", "1/3", "2/3", 0.5]], "relaxed_in": "PBEsol", "starting_structure": "a measured one from the Crystallography Open Database", "before_relaxation": {"space_group": "P6/mmm", "cell": {"a": 4.136, "c": 4.126}, "sites": [["Th", "1a", 0, 0, 0], ["Si", "2d", "1/3", "2/3", 0.5]]}}, "measured": ["Measured at an unlisted temperature: a = 4.136 Å and c = 4.126 Å (Brown, Acta Crystallographica 14, 860, 1961; COD 2310354). The relaxed volume is 2.1% smaller."], "notes_on_the_results": {"notes": ["Relaxed ThSi₂: space group P6/mmm, 3 atoms in the primitive cell, 19.94 Å³ per atom, 8.00 g/cm³", "Neighbours: Th has 12 Si at 3.14 Å. Si has 3 Si at 2.36 Å and 6 Th at 3.14 Å.", "Formation energy: −0.684 eV per atom, from fcc Th (space group Fm-3m) and Si (space group Fd-3m).", "Magnetism: no moments. No lower state came from starting with parallel spins.", "Band gap (PBEsol): none, so it is a metal. The density of states at the Fermi level, averaged over about 0.1 eV, is 0.46 per eV per atom."]}, "run_times": {"this_calculation": ["VASP, PBEsol single point, 3 runs (3 atoms, light settings): from 7 s (8×8×8 k-mesh) to 16 s (8×8×8 k-mesh, spin-polarised) on 16 vCPUs (AMD EPYC), summing to 32 s.", "The learned potential PET-OMat, finite-difference Hessian to precondition DFT's relaxation, 2 runs (3 atoms): 6 to 7 s each on 4 vCPUs (Intel Xeon).", "VASP, PBEsol relaxation, 2 runs (3 atoms): 35 s (392 k-points, 5 steps) and 58 s (13×13×13 k-mesh, 4 steps) on 16 vCPUs.", "VASP, PBEsol single point with band energies (3 atoms, 10×10×10 k-mesh, bands at 171 k-points): 25 s on 16 vCPUs (AMD EPYC).", "Together these used 41 vCPU-minutes."]}}